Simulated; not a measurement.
{"formula": "La3Mg5", "space_group": "Im-3m", "property": "relaxed structure and formation energy", "method": {"name": "r²SCAN", "program": "dft", "known_error": "On alloys and other crystals with few anions or none in our tests, it missed measured formation enthalpies by 0.05 eV per atom and volumes by 1.5% on average. Its competing phases and elements may have used any of our builds. Put on one zero, their energies agreed within 0.13 meV per atom in nine of ten, but about one magnetic run in fifty ended in another state."}, "notes": ["A learned potential took the relaxation's first steps, and DFT finished it. No distortion of lower symmetry was looked for, except any that an order of spins or orbitals brings, so the crystal may be unstable against one.", "The hull is built from a list of measured and predicted phases of these elements, in the same method. Most of those were relaxed by a learned potential and then loosely by DFT, which in a few left the potential's cell as it was.", "The states at the Fermi level are averaged over about 0.1 eV.", "A label such as Mg1 counts that element's sites, in the structure's order.", "The formation energy is relative to double hcp La and hcp Mg."], "values": {"formation_energy_eV_per_atom": -0.05, "energy_above_hull_meV_per_atom": 94, "cohesive_energy_eV_per_atom": 2.59, "band_gap_eV": 0.0, "states_at_fermi_level_per_eV_per_atom": 0.83, "unenhanced_sommerfeld_coefficient_mJ_per_K2_per_mol_of_atoms": 1.96, "density_g_per_cm3": 3.72, "volume_Å3_per_atom": 30.01, "magnetic_order": "none", "dimensions_of_bonding": 3, "is_polar": false, "nearest_neighbours_Å": {"La–Mg": 3.39, "Mg–Mg": 3.39}, "neighbours": {"La": "10 Mg (8 at 3.39 and 2 at 3.92 Å) and 4 La at 3.92 Å", "Mg1": "8 Mg at 3.39 Å and 6 La at 3.92 Å", "Mg2": "6 La at 3.39 Å and 2 Mg at 3.39 Å"}, "lowest_mixture_of_other_formulas": [{"formula": "LaMg2", "space_group": "Fd-3m", "share_of_atoms": 0.75, "formation_energy_eV_per_atom": -0.15, "structure_is_from": "the Materials Project"}, {"formula": "LaMg", "space_group": "Pm-3m", "share_of_atoms": 0.25, "formation_energy_eV_per_atom": -0.125, "structure_is_from": "the Materials Project"}], "energy_above_that_mixture_meV_per_atom": 94}, "structure": {"cell": {"a": 7.83}, "sites": [["La", "6b", 0, 0.5, 0.5], ["Mg", "2a", 0, 0, 0], ["Mg", "8c", 0.25, 0.25, 0.25]], "relaxed_in": "r²SCAN", "before_relaxation": {"source": "a calculated one from the Alexandria database", "space_group": "Im-3m", "cell": {"a": 7.809}, "sites": [["La", "6b", 0, 0.5, 0.5], ["Mg", "2a", 0, 0, 0], ["Mg", "8c", 0.25, 0.25, 0.25]]}}, "notes_on_the_results": {"notes": ["Another structure of this formula, one from Alexandria in space group Cmmm, lies 28 meV per atom below the crystal. That structure has a formation energy of −0.078 eV per atom and 29.6 Å³ per atom, and is listed with 8 atoms in its primitive cell. On its own mesh of k-points, that structure's gap is zero in r²SCAN.", "No lower state came from starting with parallel or opposed spins."]}, "run_times": {"relaxation_and_ground_state": ["The learned potential PET-MAD, first guess at the structure, which DFT may not use (8 atoms): 11 s on 4 vCPUs (AMD EPYC).", "r²SCAN single point, 8 runs: from 4 s (8 atoms, 6×6×6 k-mesh, light settings) to 23 s (16 atoms, 108 k-points, spin-polarised, light settings) on 4 vCPUs (Intel Xeon), summing to 84 s.", "r²SCAN single point (16 atoms, 108 k-points, spin-polarised, light settings): 11 s on 16 vCPUs (Intel Xeon).", "r²SCAN relaxation (8 atoms, 6×6×6 k-mesh, 4 steps): 8 s on 4 vCPUs (Intel Xeon).", "r²SCAN single point with band energies (8 atoms, 6×6×6 k-mesh, bands at 50 k-points): 18 s on 4 vCPUs (Intel Xeon).", "Together these used 11 vCPU-minutes."]}}